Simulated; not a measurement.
{"formula": "La8GaAl7O24", "space_group": "Pm-3m", "property": "effective masses", "method": {"name": "r²SCAN without spin–orbit coupling or phonons, as the bare bands' conductivity masses, averaged over each edge's carriers at 300 K", "program": "The DFT code and BoltzTraP2 26.3.1", "known_error": "In our tests against HSE06 with spin–orbit coupling, r²SCAN's mean masses were 8% off for the electrons of 12 semiconductors and 13% off for the holes of nine, which were mostly too light."}, "notes": ["The distance to the next band is the least at one k-point, among the states within 0.1 eV of the edge.", "The calculated cell is nearly 8 copies of a smaller one. That folds the bands, so the next band can be the same one, brought from another wavevector.", "The remaining notes are on the crystal's structure and ground state.", "The gap in r²SCAN is typically 20 to 30% too narrow, by our tests."], "values": {"electron_mass_mₑ": 0.6, "electron_density_of_states_mass_mₑ": 0.92, "effective_density_of_conduction_states_at_300_K_per_cm3": 2.2e+19, "distance_to_the_next_conduction_band_eV": 0.0, "hole_mass_mₑ": 1.6, "hole_density_of_states_mass_mₑ": 7.0, "effective_density_of_valence_states_at_300_K_per_cm3": 4.7e+20, "distance_to_the_next_valence_band_eV": 0.0}, "structure": {"cell": {"a": 7.597}, "sites": [["La", "8g", 0.2506, 0.2506, 0.2506], ["Ga", "1a", 0, 0, 0], ["Al", "1b", 0.5, 0.5, 0.5], ["Al", "3c", 0, 0.5, 0.5], ["Al", "3d", 0.5, 0, 0], ["O", "6e", 0.2553, 0, 0], ["O", "6f", 0.2504, 0.5, 0.5], ["O", "12h", 0.2507, 0.5, 0]], "relaxed_in": "r²SCAN", "starting_structure": "a calculated one from the Materials Project"}, "ground_state": {"method": "r²SCAN", "program": "dft", "energy_above_hull_meV_per_atom": 8, "magnetic_order": "none"}, "notes_on_the_results": {"notes": ["Two bands meet at the conduction bottom, to within 5 meV.", "Three bands meet at the valence top, to within 5 meV."]}, "run_times": {"this_property": ["r²SCAN single point with band energies, 6 runs (40 atoms, 3×3×3 k-mesh): from 10 s (bands at 14 k-points) to 1.9 min (bands at 320 k-points) on 16 vCPUs (AMD EPYC), summing to 4.8 min.", "BoltzTraP2, band interpolation and Boltzmann transport (40 atoms, 15 bands, 316 irreducible k-points): 8 s on 4 vCPUs (AMD EPYC).", "Together these used 77 vCPU-minutes."]}}